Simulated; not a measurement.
{"formula": "Fe4Ni7Pd", "space_group": "P-1", "property": "magnetic ground state among collinear orders", "method": {"name": "r²SCAN", "program": "our DFT code", "known_error": "On metals of V to Ni other than oxides and halides in our tests, it told rightly whether a magnet has a net moment or is an antiferromagnet in 82 of 96, made strong magnets' net moments 14% too large on average, and gave moments to 13 of 22 that have no magnetic order. Its competing phases and elements may have used any of our builds. Put on one zero, their energies agreed within 0.13 meV per atom in nine of ten, but about one magnetic run in fifty ended in another state."}, "notes": ["The moments are spins alone, and a site's is that within a sphere whose radius is about 0.4 of its atom's shortest bond.", "A label such as Fe1 counts that element's sites, in the structure's order.", "Moments that are too large can reverse the polarisation's sign, as they do in iron.", "r²SCAN puts the magnetic metals Cr, Fe and Co too low in energy beside many of their compounds, so one that has been made can seem unstable, most of all where that element is among its competing phases.", "In our tests r²SCAN made most magnetic metals' net moments too large, a few by over half. A weak moment can be several times too large, and even a large one may not be real."], "caution": "Some of these results are doubtful; see the notes after them.", "structure": {"cell": {"a": 4.409, "b": 5.04, "c": 6.62, "alpha": 100.76, "beta": 108.06, "gamma": 90.27}, "sites": [["Fe", "2i", 0.1793, 0.9255, 0.6713], ["Fe", "2i", 0.3265, 0.3346, 0.3363], ["Ni", "1a", 0, 0, 0], ["Ni", "2i", 0.1711, 0.4155, 0.6582], ["Ni", "2i", 0.3299, 0.8386, 0.339], ["Ni", "2i", 0.4992, 0.7553, 0.9959], ["Pd", "1c", 0, 0.5, 0]], "relaxed_in": "r²SCAN", "starting_structure": "a calculated one from the Alexandria database"}, "values": {"magnetic_order": "ferromagnetic", "kind_of_order_is_decided_in_this_method": true, "net_moment_μB_per_formula_unit": 17.28, "magnetisation_T": 1.47, "site_moments_μB": {"Fe1": 3.08, "Fe2": 3.06, "Ni1": 0.82, "Ni2": 0.8, "Ni3": 0.81, "Ni4": 0.79, "Pd": 0.3}, "spin_polarisation_at_fermi_level_percent": -63, "list_of_orders": [{"order": "parallel spins", "energy_meV_per_magnetic_atom": 0}, {"order": "spins opposed in none of the Fe2–Fe2 pairs at 2.53 Å, none of the Fe1–Fe2 pairs at 2.56 Å, none of the Fe1–Fe1 pairs at 2.58 Å and all at 4.32 Å", "energy_meV_per_magnetic_atom": 48}, {"order": "spins opposed in all of the Fe2–Fe2 pairs at 2.53 Å, none of the Fe1–Fe2 pairs at 2.56 Å, none of the Fe1–Fe1 pairs at 2.58 Å and none at 4.32 Å", "energy_meV_per_magnetic_atom": 71}]}, "ground_state": {"method": "r²SCAN", "program": "our DFT code", "energy_above_hull_meV_per_atom": 80}, "repeats": [{"of": "relaxation and ground state", "report": ["It gave no result. It was stopped before it finished."], "run_times": {"this_calculation": ["VASP, r²SCAN single point, 30 runs (light settings): from 8.0 min (12 atoms, 48 k-points, spin-polarised) to 5.0 h (24 atoms, 120 k-points, spin-polarised) on 16 vCPUs, summing to 46 h.", "VASP, r²SCAN single point (12 atoms, 384 k-points, spin-polarised): 43 min on 32 vCPUs (AMD EPYC).", "The learned potential PET-OMat, finite-difference Hessian to precondition DFT's relaxation, 2 runs (12 atoms): 8 to 10 s each on 4 vCPUs (AMD EPYC).", "VASP, r²SCAN relaxation, 2 runs (12 atoms, spin-polarised): 20 min (144 k-points, 3 steps) and 81 min (384 k-points, 4 steps) on 32 vCPUs (Intel Xeon).", "VASP, r²SCAN single point, unfinished, 2 runs (24 atoms, 120 k-points, spin-polarised, light settings): 6.0 h each on 16 vCPUs.", "Together these used 998 vCPU-hours."]}}], "notes_on_the_results": {"notes": ["By their coarse meshes of k-points, the list's energies can be several meV off.", "The polarisation is averaged over about 0.1 eV, and is negative since it favours the minority spin.", "This is the lowest state found from 36 collinear starts. The list's distances and energies, per Fe or Ni atom, are from rougher runs with fewer k-points, on the structure relaxed from parallel spins. With the two compared states relaxed and with the full k-points, the best other state lies 47 meV per Fe or Ni atom higher. The list leaves out further states, from +81 up."]}}